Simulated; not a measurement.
{"stack_from_the_bottom_up": "Cu(111) | Ni2Si(010)", "subject": "The electrical resistance and the adhesion of a clean, sharp join of two conductors, as at the floor of a via in a chip's wiring.", "series": ["Sharp joins with Cu(111) (what changes is the other conductor, and with it the match of the lattices)", "Sharp joins with Ni2Si(010) (what changes is the other conductor, and with it the match of the lattices)"], "method": {"structure": "Plane-wave PAW r²SCAN in our DFT code, at 0 K, with a smooth cutoff centred on 480 eV and no spin–orbit coupling. The slab has 226 atoms and 107 Å², with vacuum beyond it and a dipole correction. Its crystals share one plane lattice, at which each bulk was relaxed along the normal. Each lead's outer planes keep that bulk's spacing, and the upper ones move as one block. The rest was relaxed with 8 k-points in the plane and 0.2 eV of Gaussian smearing, without spin.", "search": "The learned potentials PET-MAD-XS and PET-MAD proposed forms, in 360 relaxations and short anneals. Those varied each crystal's translation and twin, and the number of each lead's atoms at its face (by whole formula units), which come from or go to its bulk. 2 of 2 independent searches ended within 0.01 J/m² of PET-MAD's lowest. r²SCAN relaxed 6 forms, and the lowest that kept both leads' crystals whole is given. The faces, their terminations and orientation, and the repeat were chosen, and not searched. The interfaces were kept sharp, so mixing and reaction weren't tried.", "resistance": "Landauer transmission at zero bias between two semi-infinite perfect crystals, from plane-wave PAW DFT in our DFT code, in r²SCAN, PBEsol and LAK (the meta-GGA of Lebeda, Aschebrock and Kümmel), all on one structure. The junction's potential comes from a slab of 416 atoms, with about 15 Å or more of each crystal, k-points that span 38 Å or more, a Gaussian smearing of 0.1 eV and no search for lower electronic states. Each crystal's potential comes from a bulk run of its own. The plane waves fade out smoothly around 480 eV in r²SCAN, 360 eV in PBEsol and 570 eV in LAK. The conductance per area, G, is averaged over the electrons' energies at 300 K, with the atoms at rest, and is summed over 50 inequivalent k-points in r²SCAN, on a fixed mesh of 12×8. With G₁ and G₂ the perfect crystals' ballistic conductances, the specific resistance is 1/G − (1/G₁ + 1/G₂)/2, a formula that takes the arriving electrons' directions to be randomised. 1 fΩ m² is 10⁻¹⁵ Ω m².", "adhesion": "The work of adhesion parts two materials. A bare lead is left with a perfect, pure face, for which any atoms come from or go to its bulk. Each half keeps the stack's plane lattice, and was shaken and relaxed by r²SCAN, with no search for reconstructions. The energies are single points with 16 k-points and 0.15 eV of smearing, extrapolated to none, each with a search for lower electronic states, which tries other magnetic orders in r²SCAN only. PBEsol and RPBE use r²SCAN's structures, scaled evenly to their own mean volume of the two leads."}, "checks_and_errors": {"resistance": "This method missed its lab check. On sharp joins of 27 pairs of elemental metals, the main method differed from the resistances measured in cold, mostly sputtered multilayers by a factor of 1.8 on average, with 16 too high, and several off by over threefold. A magnet counted by a quarter of the sum of its two spins' resistances. Without the 4 pairs that mix most in those samples the mean factor was 1.6. Where two pairs' measurements differ by over 75%, it ordered them rightly 83% of the time. Through a layer of h-BN it was many orders of magnitude under the one measurement, whose transferred sheet may not have been in clean contact. We found no usable measurement for a conducting liner, a residue or a compound's join. As a second code, SIESTA with TBtrans repeated 88 of our smaller junctions in PBEsol, on the same structures and by the same formula. Of those, 53 had a liner or residue, and 81 were drawn at random. It gave no result on 2 more. It hadn't finished 2 more. Our DFT code's whole resistance differed from SIESTA's by a median 1.9%, and by at most 17%.", "adhesion": "Works of adhesion missed our lab check, on 12 similar pairs, nearly all with Cu. Clean cells at 0 K differed from the measurements, most of which were made hot, by 99% of their size on average (10 too high).", "our_tests_of_these_stacks": "In 12 stacks, longer leads with refined k-points moved the resistance by under 4%, but by 9% through graphene. In eight, denser k-points moved the work by under 1%. Relaxing 4 Å more of each lead moved the work by up to 3%, and the resistance by up to 4% in six joins and by 5, 9 and 21% through three crystalline films. In 12 joins drawn at random, a search of twice the effort from another seed found a form over 0.01 J/m² lower once, by 0.02 J/m². Another orientation can change both values far more. ", "limits": "A real join is often rough, mixed or contaminated. A small repeat has no widely spaced misfit dislocations, and fixes the crystals' orientation and strain."}, "layers_in_r²SCAN": {"lower Cu": {"crystal": "fcc", "surface_cells": 20, "principal_strains_in_the_plane_percent": [-1.1, -2.2], "strain_along_the_normal_percent": 1.1}, "upper Ni2Si": {"crystal": "δ phase", "axes_of_its_indices_A": [4.9, 3.7, 7.0], "surface_cells": 3, "principal_strains_in_the_plane_percent": [2.3, 1.1], "strain_along_the_normal_percent": -1.5, "least_angle_between_its_closest_rows_and_those_of_the_crystal_below_deg": 1}, "atoms_added_to_the_lower_and_the_upper_lead's_perfect_face": [0, 0]}, "resistance": {"by_method": {"r²SCAN": {"specific_resistance_fOhm_m2": 0.943, "conductance_per_fOhm_m2": 0.4478, "perfect_crystal's_ballistic_conductance_per_fOhm_m2": {"lower Cu": 1.12, "upper Ni2Si": 0.593}, "percent_of_channels_reflected": {"lower Cu": 60.0, "upper Ni2Si": 24.5}, "percent_that_must_reflect_for_want_of_a_channel_at_the_same_wavevector_of_this_cell": {"lower Cu": 47.0, "upper Ni2Si": 0.0}, "change_in_the_resistance_on_every_other_k_point_percent": -0.2}, "PBEsol": {"specific_resistance_fOhm_m2": 0.93, "conductance_per_fOhm_m2": 0.4519, "perfect_crystal's_ballistic_conductance_per_fOhm_m2": {"lower Cu": 1.12, "upper Ni2Si": 0.598}, "percent_of_channels_reflected": {"lower Cu": 59.6, "upper Ni2Si": 24.4}, "percent_that_must_reflect_for_want_of_a_channel_at_the_same_wavevector_of_this_cell": {"lower Cu": 47.0, "upper Ni2Si": 0.0}, "change_in_the_resistance_on_every_other_k_point_percent": -0.1}, "LAK": {"specific_resistance_fOhm_m2": 0.982, "conductance_per_fOhm_m2": 0.4353, "perfect_crystal's_ballistic_conductance_per_fOhm_m2": {"lower Cu": 1.12, "upper Ni2Si": 0.576}, "percent_of_channels_reflected": {"lower Cu": 61.0, "upper Ni2Si": 24.4}, "percent_that_must_reflect_for_want_of_a_channel_at_the_same_wavevector_of_this_cell": {"lower Cu": 49.0, "upper Ni2Si": 0.0}, "change_in_the_resistance_on_every_other_k_point_percent": -1.5}}, "range_across_methods_as_percent_of_their_mean": 5.5, "what_it_adds_to_a_via_of_10_by_10_nm_in_r²SCAN_ohm": 9.43, "specific_resistance_if_the_join_scattered_every_electron_at_random_from_r²SCAN's_leads_fOhm_m2": 1.29}, "adhesion": {"lower Cu | upper Ni2Si": {"work_of_adhesion_J_m2": {"r²SCAN": 3.07, "PBEsol": 3.25, "RPBE": 2.3}, "work_functions_of_the_parted_faces_in_r²SCAN_eV": {"lower half": 4.94, "upper half": 4.94}}}, "bonds_and_charges_in_r²SCAN": {"lower Cu | upper Ni2Si": {"spacing_of_the_two_first_layers_A": 2.09, "their_ranges_of_heights_A": [0.34, 0.2], "pairs_of_the_two_materials": {"Cu-Si": {"shortest_A": 2.3, "within_2.92_A": {"per_nm2": 16.8, "mean_A": 2.53}}, "Cu-Ni": {"shortest_A": 2.35, "within_3.14_A": {"per_nm2": 35.5, "mean_A": 2.61}}}, "atoms_at_the_interface": {"lower Cu": {"Cu": {"atoms": 20, "mean_bader_charge_e": -0.01}}, "upper Ni2Si": {"Si": {"atoms": 6, "mean_bader_charge_e": 0.46}, "Ni": {"atoms": 12, "mean_bader_charge_e": -0.25}}}}, "the leads' deeper relaxed planes": {"lower Cu": {"Cu": {"atoms": 40, "mean_bader_charge_e": 0.0}}, "upper Ni2Si": {"Si": {"atoms": 18, "mean_bader_charge_e": 0.54}, "Ni": {"atoms": 36, "mean_bader_charge_e": -0.26}}}, "net_bader_charge_e_per_nm2": {"lower Cu": -0.3, "upper Ni2Si": 0.3}}, "notes": ["In r²SCAN, PBEsol and LAK: a crystal's potential in the slab strays from its bulk's by over 0.15 eV somewhere, so the slab may be too short."], "structure": {"about": "The relaxed slab. Its first 40 atoms and its next 54 are perfect crystal, which the lower and the upper lead continue.", "cell_A": [[8.6642, 0.0, 0.0], [-0.0281, 12.3708, 0.0], [0.0, 0.0, 35.0]], "atoms_A": [["Cu", 2.929, 4.96, 8.588], ["Cu", 5.092, 6.197, 8.588], ["Cu", 7.255, 7.434, 8.588], ["Cu", 0.754, 8.671, 8.588], ["Cu", 2.918, 9.908, 8.588], ["Cu", 5.081, 11.145, 8.588], ["Cu", 7.272, 0.011, 8.588], ["Cu", 0.771, 1.248, 8.588], ["Cu", 2.935, 2.485, 8.588], ["Cu", 5.098, 3.723, 8.588], ["Cu", 7.261, 4.96, 8.588], ["Cu", 0.76, 6.197, 8.588], ["Cu", 2.923, 7.434, 8.588], ["Cu", 5.087, 8.671, 8.588], ["Cu", 7.25, 9.908, 8.588], ["Cu", 0.749, 11.145, 8.588], ["Cu", 2.94, 0.011, 8.588], ["Cu", 5.103, 1.248, 8.588], ["Cu", 7.267, 2.485, 8.588], ["Cu", 0.766, 3.723, 8.588], ["Cu", 3.661, 6.2, 6.5], ["Cu", 5.824, 7.437, 6.5], ["Cu", 7.988, 8.674, 6.5], ["Cu", 1.487, 9.911, 6.5], ["Cu", 3.65, 11.148, 6.5], ["Cu", 5.841, 0.014, 6.5], ["Cu", 8.004, 1.251, 6.5], ["Cu", 1.504, 2.488, 6.5], ["Cu", 3.667, 3.725, 6.5], ["Cu", 5.83, 4.962, 6.5], ["Cu", 7.993, 6.2, 6.5], ["Cu", 1.492, 7.437, 6.5], ["Cu", 3.656, 8.674, 6.5], ["Cu", 5.819, 9.911, 6.5], ["Cu", 7.982, 11.148, 6.5], ["Cu", 1.509, 0.014, 6.5], ["Cu", 3.672, 1.251, 6.5], ["Cu", 5.836, 2.488, 6.5], ["Cu", 7.999, 3.725, 6.5], ["Cu", 1.498, 4.962, 6.5], ["Si", 3.727, 1.633, 24.202], ["Si", 6.606, 5.757, 24.202], ["Si", 0.82, 9.88, 24.202], ["Si", 3.627, 4.791, 24.202], ["Si", 6.506, 8.914, 24.202], ["Si", 0.749, 0.667, 24.202], ["Ni", 7.96, 3.728, 24.202], ["Ni", 2.174, 7.852, 24.202], ["Ni", 5.053, 11.975, 24.202], ["Ni", 1.276, 5.404, 24.202], ["Ni", 4.155, 9.527, 24.202], ["Ni", 7.062, 1.28, 24.202], ["Ni", 1.719, 2.772, 24.202], ["Ni", 4.597, 6.895, 24.202], ["Ni", 7.476, 11.019, 24.202], ["Ni", 5.358, 3.265, 24.202], ["Ni", 8.237, 7.389, 24.202], ["Ni", 2.451, 11.512, 24.202], ["Si", 0.935, 7.14, 26.024], ["Si", 3.814, 11.263, 26.024], ["Si", 6.721, 3.016, 26.024], ["Si", 1.035, 3.982, 26.024], ["Si", 3.914, 8.106, 26.024], ["Si", 6.792, 12.229, 26.024], ["Ni", 5.367, 5.045, 26.024], ["Ni", 8.246, 9.168, 26.024], ["Ni", 2.488, 0.921, 26.024], ["Ni", 3.386, 3.369, 26.024], ["Ni", 6.265, 7.493, 26.024], ["Ni", 0.479, 11.616, 26.024], ["Ni", 2.944, 6.001, 26.024], ["Ni", 5.822, 10.125, 26.024], ["Ni", 0.065, 1.878, 26.024], ["Ni", 7.968, 5.508, 26.024], ["Ni", 2.183, 9.631, 26.024], ["Ni", 5.09, 1.384, 26.024], ["Si", 3.727, 1.633, 27.845], ["Si", 6.606, 5.757, 27.845], ["Si", 0.82, 9.88, 27.845], ["Si", 3.627, 4.791, 27.845], ["Si", 6.506, 8.914, 27.845], ["Si", 0.749, 0.667, 27.845], ["Ni", 7.96, 3.728, 27.845], ["Ni", 2.174, 7.852, 27.845], ["Ni", 5.053, 11.975, 27.845], ["Ni", 1.276, 5.404, 27.845], ["Ni", 4.155, 9.527, 27.845], ["Ni", 7.062, 1.28, 27.845], ["Ni", 1.719, 2.772, 27.845], ["Ni", 4.597, 6.895, 27.845], ["Ni", 7.476, 11.019, 27.845], ["Ni", 5.358, 3.265, 27.845], ["Ni", 8.237, 7.389, 27.845], ["Ni", 2.451, 11.512, 27.845], ["Cu", 0.755, 1.323, 14.787], ["Cu", 2.94, 2.536, 14.844], ["Cu", 5.048, 3.74, 14.69], ["Cu", 7.236, 4.93, 14.778], ["Cu", 0.677, 6.232, 14.881], ["Cu", 2.918, 7.39, 14.817], ["Cu", 5.003, 8.632, 14.865], ["Cu", 7.223, 9.868, 14.803], ["Cu", 0.703, 11.199, 14.977], ["Cu", 2.97, 0.059, 14.865], ["Cu", 5.14, 1.262, 15.028], ["Cu", 7.226, 2.516, 14.867], ["Cu", 0.736, 3.76, 14.902], ["Cu", 2.828, 4.978, 14.771], ["Cu", 5.043, 6.12, 14.737], ["Cu", 7.133, 7.399, 14.82], ["Cu", 0.705, 8.627, 14.878], ["Cu", 2.822, 9.902, 14.998], ["Cu", 5.045, 11.071, 14.861], ["Cu", 7.237, 0.003, 14.892], ["Cu", 1.483, 2.503, 12.749], ["Cu", 3.625, 3.737, 12.692], ["Cu", 5.808, 4.96, 12.668], ["Cu", 7.95, 6.198, 12.731], ["Cu", 1.449, 7.435, 12.763], ["Cu", 3.6, 8.685, 12.783], ["Cu", 5.775, 9.896, 12.752], ["Cu", 7.956, 11.148, 12.791], ["Cu", 1.484, 0.011, 12.782], ["Cu", 3.659, 1.257, 12.78], ["Cu", 5.811, 2.46, 12.748], ["Cu", 7.972, 3.705, 12.748], ["Cu", 1.434, 4.972, 12.749], ["Cu", 3.615, 6.2, 12.696], ["Cu", 5.774, 7.442, 12.722], ["Cu", 7.951, 8.662, 12.748], ["Cu", 1.441, 9.913, 12.823], ["Cu", 3.604, 11.135, 12.796], ["Cu", 5.798, 0.004, 12.819], ["Cu", 7.968, 1.236, 12.767], ["Cu", 2.191, 3.728, 10.656], ["Cu", 4.36, 4.967, 10.629], ["Cu", 6.526, 6.208, 10.64], ["Cu", 0.026, 7.439, 10.663], ["Cu", 2.182, 8.68, 10.681], ["Cu", 4.347, 9.912, 10.676], ["Cu", 6.518, 11.15, 10.691], ["Cu", 0.047, 0.008, 10.679], ["Cu", 2.211, 1.247, 10.678], ["Cu", 4.37, 2.481, 10.66], ["Cu", 6.534, 3.711, 10.652], ["Cu", 0.022, 4.956, 10.66], ["Cu", 2.182, 6.201, 10.655], ["Cu", 4.35, 7.449, 10.658], ["Cu", 6.523, 8.68, 10.656], ["Cu", 0.024, 9.914, 10.685], ["Cu", 2.183, 11.144, 10.69], ["Cu", 4.375, 0.008, 10.69], ["Cu", 6.536, 1.235, 10.677], ["Cu", 0.038, 2.476, 10.67], ["Si", 3.626, 1.468, 16.907], ["Si", 6.68, 5.884, 16.831], ["Si", 0.862, 9.802, 16.922], ["Si", 3.81, 4.897, 16.855], ["Si", 6.429, 8.902, 16.854], ["Si", 0.515, 0.466, 16.917], ["Ni", 7.88, 3.802, 16.949], ["Ni", 2.199, 7.919, 17.013], ["Ni", 5.059, 12.021, 17.035], ["Ni", 1.489, 5.29, 16.978], ["Ni", 4.18, 9.617, 17.014], ["Ni", 7.001, 1.291, 17.0], ["Ni", 1.556, 2.52, 16.913], ["Ni", 4.651, 7.061, 16.906], ["Ni", 7.508, 11.006, 16.979], ["Ni", 5.249, 3.102, 16.943], ["Ni", 8.344, 7.483, 16.939], ["Ni", 2.404, 11.505, 17.013], ["Si", 1.003, 7.08, 18.725], ["Si", 3.824, 11.26, 18.764], ["Si", 6.7, 2.979, 18.699], ["Si", 0.952, 3.898, 18.663], ["Si", 3.935, 8.161, 18.741], ["Si", 6.761, 12.235, 18.757], ["Ni", 5.441, 5.031, 18.639], ["Ni", 8.252, 9.183, 18.768], ["Ni", 2.435, 0.92, 18.802], ["Ni", 3.308, 3.408, 18.65], ["Ni", 6.325, 7.498, 18.735], ["Ni", 0.477, 11.58, 18.831], ["Ni", 3.057, 6.058, 18.731], ["Ni", 5.858, 10.119, 18.767], ["Ni", 0.014, 1.809, 18.77], ["Ni", 8.008, 5.543, 18.714], ["Ni", 2.189, 9.654, 18.806], ["Ni", 5.032, 1.395, 18.796], ["Si", 3.7, 1.679, 20.572], ["Si", 6.617, 5.756, 20.525], ["Si", 0.809, 9.861, 20.587], ["Si", 3.652, 4.797, 20.513], ["Si", 6.523, 8.893, 20.568], ["Si", 0.742, 0.667, 20.594], ["Ni", 7.944, 3.736, 20.532], ["Ni", 2.197, 7.842, 20.576], ["Ni", 5.037, 11.989, 20.588], ["Ni", 1.315, 5.373, 20.504], ["Ni", 4.173, 9.537, 20.585], ["Ni", 7.04, 1.285, 20.592], ["Ni", 1.69, 2.775, 20.533], ["Ni", 4.63, 6.912, 20.549], ["Ni", 7.455, 11.01, 20.583], ["Ni", 5.358, 3.283, 20.531], ["Ni", 8.27, 7.375, 20.545], ["Ni", 2.442, 11.502, 20.586], ["Si", 0.94, 7.11, 22.377], ["Si", 3.813, 11.255, 22.392], ["Si", 6.715, 3.03, 22.372], ["Si", 1.039, 3.991, 22.366], ["Si", 3.917, 8.092, 22.382], ["Si", 6.772, 12.226, 22.392], ["Ni", 5.376, 5.04, 22.364], ["Ni", 8.252, 9.141, 22.389], ["Ni", 2.485, 0.918, 22.385], ["Ni", 3.371, 3.382, 22.359], ["Ni", 6.267, 7.485, 22.385], ["Ni", 0.464, 11.608, 22.392], ["Ni", 2.951, 5.989, 22.363], ["Ni", 5.828, 10.12, 22.388], ["Ni", 0.062, 1.896, 22.391], ["Ni", 7.965, 5.499, 22.368], ["Ni", 2.19, 9.625, 22.39], ["Ni", 5.085, 1.403, 22.384]]}, "run_times": ["r²SCAN relaxation of a bulk crystal, in our DFT code, 2 runs (1 to 12 atoms): 4 to 43 s each on 8 vCPUs (AMD EPYC).", "r²SCAN relaxation of the bulk crystals on their common plane lattice, in our DFT code (12 atoms): 67 s on 16 vCPUs (AMD EPYC).", "search for the stack's forms with the learned potentials PET-MAD-XS and PET-MAD, 2 runs (226 atoms): 892 to 899 s each on 16 vCPUs (AMD EPYC).", "r²SCAN relaxation of the stack, in our DFT code, 6 runs (223 to 226 atoms): 330 to 1,573 s each on 32 vCPUs (AMD EPYC, Intel Xeon).", "r²SCAN single point of a strained bulk crystal, in our DFT code (1 atoms): 52 s on 16 vCPUs (AMD EPYC).", "r²SCAN single point, in our DFT code (226 atoms): 6,061 s on 60 vCPUs (Intel Xeon).", "r²SCAN relaxation of one of the parted halves, in our DFT code (100 atoms): 223 s on 16 vCPUs (Intel Xeon).", "r²SCAN single point, in our DFT code (100 atoms): 1,437 s on 16 vCPUs (AMD EPYC).", "PBEsol relaxation of a bulk crystal, in our DFT code (1 atoms): 4 s on 8 vCPUs (AMD EPYC).", "PBEsol relaxation of a bulk crystal, in our DFT code (12 atoms): 23 s on 16 vCPUs (AMD EPYC).", "PBEsol single point, in our DFT code (100 atoms): 2,580 s on 16 vCPUs (AMD EPYC 9755).", "RPBE relaxation of a bulk crystal, in our DFT code (1 atoms): 7 s on 8 vCPUs (AMD EPYC).", "RPBE relaxation of a bulk crystal, in our DFT code (12 atoms): 22 s on 16 vCPUs (AMD EPYC).", "RPBE single point, in our DFT code (100 atoms): 2,315 s on 16 vCPUs (Intel Xeon).", "r²SCAN relaxation of one of the parted halves, in our DFT code (126 atoms): 108 s on 32 vCPUs (AMD EPYC).", "r²SCAN single point, in our DFT code (126 atoms): 54 s on one H100.", "PBEsol single point, in our DFT code, 2 runs (126 to 226 atoms): 34 to 56 s each on one H100.", "RPBE single point, in our DFT code, 2 runs (126 to 226 atoms): 30 to 62 s each on one H100.", "r²SCAN transmission in our DFT code (416 atoms): 430 s on one H100.", "PBEsol transmission in our DFT code (416 atoms): 235 s on one H100.", "LAK transmission in our DFT code (416 atoms): 636 s on one H100."]}